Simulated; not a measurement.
{"formula": "SmNiGe3", "space_group": "Cmmm", "property": "optical response and colour of a metal", "method": {"name": "r²SCAN", "program": "our DFT code", "known_error": "In our tests on 21 metals, its reflectance near 633 nm missed the measured one by 4 percentage points in the median, but by 19 to 28 in copper, TiN and AuAl₂, and in an earlier test by 38 in VN."}, "notes": ["The spectrum is that of independent particles, without local fields or spin–orbit coupling. The free electrons' damping isn't calculated, but taken as 0.1 eV. The transitions between bands are smeared by 0.1 eV, and their lifetimes, which would smooth peaks and dips, are left out.", "A reflectance is a flat surface's at normal incidence, and the colour is that of its mirror reflection in daylight. They and ε are means over polarisations. The film is free-standing and has that mean ε, and the sunlight is AM1.5G. The sphere is far smaller than the wavelength, and a value for a range is a mean over photon energy.", "The 4f electrons of Sm are held in the core, so every transition from or to them is missing.", "The lowest plasmon is taken as the first energy at which ε₁ rises through zero with an ε₂ under 2, or under 5 if that zero is sharp. The strongest peak of energy loss can lie far higher. Over 8 eV ε₁ often grazes zero, so the plasmon can be many eV wide, and another zero could have counted. Its energy hasn't been tested against measurement.", "The remaining notes are on the crystal's structure and ground state.", "Sm is calculated as trivalent, with its 4f electrons held in the core, so their moment and levels are left out. Its PAW file is pslibrary's, regenerated with an added f projector that was set by agreement with VASP."], "structure": {"cell": {"a": 4.104, "b": 21.598, "c": 4.127}, "sites": [["Sm", "4i", 0, 0.1683, 0], ["Ni", "4j", 0, 0.3909, 0.5], ["Ge", "4i", 0, 0.4431, 0], ["Ge", "4j", 0, 0.057, 0.5], ["Ge", "4j", 0, 0.2839, 0.5]], "relaxed_in": "r²SCAN", "starting_structure": "a calculated one from the Materials Project"}, "values": {"unscreened_plasma_energy_of_free_electrons_eV": 4.04, "least_unscreened_plasma_energy_over_polarisations_eV": 2.48, "polarisation_of_plasmon_and_onset": "along a", "lowest_plasmon_eV": 16.2, "interband_onset_eV": null, "reflectance_percent": {"450 nm": 49, "550 nm": 53, "633 nm": 56, "650 nm": 56}, "permittivity_at_633_nm": {"ε1": 1.7, "ε2": 22}, "interband_ε2": {"0.5 eV": 31, "0.75 eV": 27, "1 eV": 22, "1.25 eV": 27, "1.5 eV": 24, "2 eV": 21, "3 eV": 15, "5 eV": 11}, "colour_CIELAB": {"L*": 78, "a*": 0, "b*": 4, "C*": 4}, "sunlight_absorbed_by_an_opaque_piece_percent": 45, "daylight_through_a_10_nm_film_percent": 23, "width_of_hyperbolic_range_eV": 0.0, "absorption_of_a_small_sphere_in_water_um2_per_um3": {"400 to 700 nm": 14, "700 to 1350 nm": 4.4}, "mean_interband_ε2_from_800_to_2500_nm": 26}, "ground_state": {"method": "r²SCAN", "program": "our DFT code", "energy_above_hull_meV_per_atom": 0, "magnetic_order_without_4f_moments": "none"}, "notes_on_the_results": {"notes": ["The free electrons' plasma energy is 4.04 eV (4.8 along a, 2.5 along b and 4.5 along c). The plasmon is given for light polarised along a, where the crystal conducts best. That polarisation's ε₁ first rises through zero at 1.02 eV, but with an ε₂ of 27 that is too damped to count as a plasmon. The lowest zero that is sharp, or has little loss, is the plasmon at 16.20 eV.", "Up to 8 eV, the mean ε₂ of the transitions between bands has a local peak of 27 at 1.3 eV. For light polarised along a, the ε₂ of the transitions between bands is already over 1 at 0.3 eV, the lowest energy that is looked at, so no onset is given. A clear window, in which it stays under 1 just above the plasmon, is looked for only where the plasmon lies under 5 eV.", "At 633 nm, by axis, ε is −2.8 + 19i along a, 12 + 22i along b and −4.1 + 26i along c. Depending on the polarisation, it reflects 56% along a, 50% along b and 61% along c, a contrast of 10 points by the unrounded values.", "The absorption of a small sphere of it in water has no strong, clear peak between 0.5 and 5 eV, but rises to 50 μm² per μm³ by 5 eV. The sphere's plasmon needs ε₁ near −3.5 and a small ε₂.", "From 1.64 eV to 2.99 eV, ε₁ is negative for one polarisation and positive for another, and that is the widest of several such stretches. But to count as hyperbolic it has to be larger in size than ε₂ in both, and no such range is 0.05 eV wide. Within that stretch it comes nearest at 2.24 eV, where ε is 1.0 + 18i along a, 11 + 23i along b and −5.3 + 18i along c."]}, "run_times": {"this_property": ["Our DFT code, r²SCAN single point with independent-particle optics (10 atoms, 432 k-points, 74 empty bands, k·p interpolation between the k-points): 32 min on 4 vCPUs (AMD EPYC)."]}}